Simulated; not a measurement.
{"formula": "Y2(CN2)3", "space_group": "C2/m", "property": "refractive index and optical absorption", "method": {"name": "r²SCAN by independent particles, moved to HSE06's gap, without excitons, local fields, phonons or spin–orbit coupling", "program": "dft", "known_error": "In our tests on 54 crystals with direct gaps over 1.2 eV, it missed the refractive index measured below the gap by 3% on average, while Abbe numbers were about a quarter too high, and absorption near the edge was often only half the measured."}, "notes": ["Local fields, which are strong in a molecule or a molecular ion, would lower the index most along its bonds, and can halve the birefringence.", "The onsets share the error of HSE06's gap. In our tests on 150 semiconductors to which it gave 1 to 4 eV, HSE06 missed the measured gap by 0.3 eV on average, and was up to about 1 eV too narrow in ionic ones.", "Coordinates of k are in the reciprocal axes of the conventional cell.", "The remaining notes are on the crystal's structure and ground state.", "The gap in r²SCAN is typically 20 to 30% too narrow, by our tests."], "values": {"refractive_index_at_long_wavelengths": 2.07, "electronic_permittivity": 4.28, "refractive_index_at_589_nm": 2.13, "refractive_index_at_589_nm_by_polarisation": {"along b": 1.8, "at 4° from a": 1.85, "nearly perpendicular to the ab plane": 2.64}, "birefringence_at_long_wavelengths": 0.757, "birefringence_at_589_nm": 0.842, "abbe_number": 23, "onset_of_direct_absorption_at_1_per_μm_eV": 3.78, "onset_above_band_gap_eV": 0.21, "onset_of_direct_absorption_at_10_per_μm_eV": 4.93, "direct_absorption_at_589_nm_per_μm": 0, "efficiency_of_an_ideal_solar_cell_0.5_μm_thick_by_direct_absorption_percent": 0.3}, "structure": {"cell": {"a": 14.299, "b": 3.779, "c": 5.219, "beta": 95.94}, "sites": [["Y", "4i", 0.1342, 0, 0.5704], ["C", "2a", 0, 0, 0], ["C", "4i", 0.3284, 0, 0.9057], ["N", "4i", 0.0119, 0, 0.2354], ["N", "4i", 0.31, 0, 0.6682], ["N", "4i", 0.3434, 0, 0.1376]], "relaxed_in": "r²SCAN", "starting_structure": "a calculated one from the Materials Cloud three-dimensional crystals database, as copied in the data set Massive Atomic Diversity"}, "ground_state": {"method": "r²SCAN", "program": "dft", "energy_above_hull_meV_per_atom": 0, "magnetic_order": "none"}, "notes_on_the_results": {"notes": ["Every transition is moved up by 0.81 eV, which makes the least direct gap 3.78 eV, as in HSE06. The band gap in HSE06 is 3.57 eV, and without phonons nothing is absorbed between the two.", "The transition across r²SCAN's least direct gap, at a point near k = (0.95, 0.4, 0), is weak: its Kane energy 2|p|²/m is 0.77 eV, as a mean over polarisations. The first transition at that point whose mean Kane energy is 1 eV or more lies 1.29 eV higher.", "Some polarisation reaches 1 per μm at 3.78 eV, and at 4.87 eV all of them do, a spread of 1.10 eV.", "Up to 11 eV, the mean ε₂, smoothed, has peaks of 0.71 at 4.0 eV, 6.1 at 6.0 eV, 6.5 at 7.1 eV and 3.5 at 10.3 eV."]}, "run_times": {"this_property": ["HSE06 single point with band energies (11 atoms, 72 k-points, bands at 3 k-points): 27 s on 16 vCPUs (AMD EPYC).", "r²SCAN single point with independent-particle optics, 2 runs (11 atoms, 120 k-points): 14 s (1 k-point for the optics, 28 empty bands) and 13 min (42 empty bands) on 4 vCPUs (AMD EPYC).", "Together these used 61 vCPU-minutes."]}}